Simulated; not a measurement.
{"formula": "CsPd2F5", "space_group": "Imma", "property": "infrared spectrum", "method": {"name": "r²SCAN, from the harmonic vibrations at Γ and the Born charges, with those charges from Berry phases, and with the electronic permittivity in HSE06", "program": "dft", "known_error": "In our tests of r²SCAN on 200 measured infrared and Raman lines of 41 crystals, half of the frequencies were within 1.6% and nine in ten within 7%, soft ones worst, but no intensity was compared with a measurement; none of those tests was on a magnet."}, "notes": ["In our tests HSE06's electronic permittivity was 5% below the measured one in MnO, and 7 to 25% below PBEsol+U's in four oxides.", "By symmetry, the optical modes are 5Ag + 3B1g + 5B2g + 5B3g, seen in Raman spectra alone; 8B1u + 7B2u + 7B3u, seen in infrared spectra alone; and 5Au, seen in neither.", "Only a few kinds of bond are examined in naming a mode's motion, so it may also stretch others.", "The lines are at their harmonic, transverse frequencies. Stability away from Γ wasn't calculated. Intensities are areas, averaged over directions and for a mole of the formula as it's written. A relative one has the largest as 100, and is null where symmetry forbids the line. Brackets give the direction of the field that is absorbed. Only the main shares of the kinetic energy are given.", "The remaining notes are on the crystal's structure and ground state.", "r²SCAN can choose the wrong magnetic order, or give one to a crystal that really has none."], "caution": "The crystal's structure or ground state is in some doubt; see the notes after the results.", "values": {"infrared_active_lines": 22, "strongest_line_cm-1": 506, "its_intensity_km_per_mol": 508, "total_intensity_km_per_mol": 1609, "highest_polar_longitudinal_frequency_cm-1": 570, "lines": [{"frequency_cm-1": 44, "symmetry": "B1u (∥ c)", "relative_intensity": 3, "raman_active": false, "kinetic_energy": "Cs 69%, Pd 23%"}, {"frequency_cm-1": 49, "symmetry": "Ag", "relative_intensity": null, "raman_active": true, "kinetic_energy": "Cs 100%"}, {"frequency_cm-1": 61, "symmetry": "B3g", "relative_intensity": null, "raman_active": true, "kinetic_energy": "Cs 54%, F 46%"}, {"frequency_cm-1": 64, "symmetry": "B1g", "relative_intensity": null, "raman_active": true, "kinetic_energy": "F 100%"}, {"frequency_cm-1": 66, "symmetry": "B2g", "relative_intensity": null, "raman_active": true, "kinetic_energy": "Cs 100%"}, {"frequency_cm-1": 71, "symmetry": "B3u (∥ a)", "relative_intensity": 4, "raman_active": false, "kinetic_energy": "Cs 68%, Pd 24%"}, {"frequency_cm-1": 79, "symmetry": "B2u (∥ b)", "relative_intensity": 2, "raman_active": false, "kinetic_energy": "Cs 66%, Pd 28%"}, {"frequency_cm-1": 87, "symmetry": "B1u (∥ c)", "relative_intensity": 0, "raman_active": false, "kinetic_energy": "Pd 76%, F 23%"}, {"frequency_cm-1": 89, "symmetry": "Au", "relative_intensity": null, "raman_active": false, "kinetic_energy": "Pd 68%, F 32%"}, {"frequency_cm-1": 91, "symmetry": "B3u (∥ a)", "relative_intensity": 0, "raman_active": false, "kinetic_energy": "Pd 67%, F 33%"}, {"frequency_cm-1": 92, "symmetry": "B3g", "relative_intensity": null, "raman_active": true, "kinetic_energy": "F 55%, Cs 45%"}, {"frequency_cm-1": 104, "symmetry": "B2u (∥ b)", "relative_intensity": 0, "raman_active": false, "kinetic_energy": "Pd 85%, F 15%"}, {"frequency_cm-1": 122, "symmetry": "B2g", "relative_intensity": null, "raman_active": true, "kinetic_energy": "F 100%"}, {"frequency_cm-1": 126, "symmetry": "B1u (∥ c)", "relative_intensity": 0, "raman_active": false, "kinetic_energy": "Pd 64%, F 35%"}, {"frequency_cm-1": 126, "symmetry": "Au", "relative_intensity": null, "raman_active": false, "kinetic_energy": "Pd 66%, F 34%"}, {"frequency_cm-1": 151, "symmetry": "B2u (∥ b)", "relative_intensity": 4, "raman_active": false, "kinetic_energy": "Pd 70%, F 26%"}, {"frequency_cm-1": 154, "symmetry": "B3u (∥ a)", "relative_intensity": 0, "raman_active": false, "kinetic_energy": "Pd 59%, F 40%"}, {"frequency_cm-1": 170, "symmetry": "B2g", "relative_intensity": null, "raman_active": true, "kinetic_energy": "F 100%"}, {"frequency_cm-1": 179, "symmetry": "Ag", "relative_intensity": null, "raman_active": true, "kinetic_energy": "F 100%"}, {"frequency_cm-1": 182, "symmetry": "B1u (∥ c)", "relative_intensity": 6, "raman_active": false, "kinetic_energy": "Pd 77%, F 23%"}, {"frequency_cm-1": 187, "symmetry": "B3u (∥ a)", "relative_intensity": 3, "raman_active": false, "kinetic_energy": "F 71%, Pd 29%"}, {"frequency_cm-1": 201, "symmetry": "Ag", "relative_intensity": null, "raman_active": true, "kinetic_energy": "F 100%"}, {"frequency_cm-1": 217, "symmetry": "B2u (∥ b)", "relative_intensity": 1, "raman_active": false, "kinetic_energy": "F 93%"}, {"frequency_cm-1": 219, "symmetry": "B1g", "relative_intensity": null, "raman_active": true, "kinetic_energy": "F 100%"}, {"frequency_cm-1": 220, "symmetry": "Au", "relative_intensity": null, "raman_active": false, "kinetic_energy": "F 86%"}, {"frequency_cm-1": 231, "symmetry": "B3u (∥ a)", "relative_intensity": 1, "raman_active": false, "kinetic_energy": "F 80%, Pd 20%"}, {"frequency_cm-1": 241, "symmetry": "B1u (∥ c)", "relative_intensity": 1, "raman_active": false, "kinetic_energy": "F 77%, Pd 23%"}, {"frequency_cm-1": 243, "symmetry": "B2g", "relative_intensity": null, "raman_active": true, "kinetic_energy": "F 100%"}, {"frequency_cm-1": 246, "symmetry": "B3g", "relative_intensity": null, "raman_active": true, "kinetic_energy": "F 100%"}, {"frequency_cm-1": 268, "symmetry": "B1u (∥ c)", "relative_intensity": 9, "raman_active": false, "kinetic_energy": "F 55%, Pd 45%", "motion": "stretches Pd–F"}, {"frequency_cm-1": 280, "symmetry": "Ag", "relative_intensity": null, "raman_active": true, "kinetic_energy": "F 100%"}, {"frequency_cm-1": 324, "symmetry": "B1u (∥ c)", "relative_intensity": 4, "raman_active": false, "kinetic_energy": "F 81%, Pd 19%", "motion": "stretches Pd–F"}, {"frequency_cm-1": 330, "symmetry": "B2u (∥ b)", "relative_intensity": 0, "raman_active": false, "kinetic_energy": "F 78%, Pd 22%", "motion": "stretches Pd–F"}, {"frequency_cm-1": 333, "symmetry": "B3u (∥ a)", "relative_intensity": 33, "raman_active": false, "kinetic_energy": "F 70%, Pd 30%", "motion": "stretches Pd–F"}, {"frequency_cm-1": 337, "symmetry": "Au", "relative_intensity": null, "raman_active": false, "kinetic_energy": "F 71%, Pd 29%", "motion": "stretches Pd–F"}, {"frequency_cm-1": 357, "symmetry": "B3g", "relative_intensity": null, "raman_active": true, "kinetic_energy": "F 100%", "motion": "stretches Pd–F"}, {"frequency_cm-1": 367, "symmetry": "B2u (∥ b)", "relative_intensity": 54, "raman_active": false, "kinetic_energy": "F 85%, Pd 15%", "motion": "stretches Pd–F"}, {"frequency_cm-1": 436, "symmetry": "B1g", "relative_intensity": null, "raman_active": true, "kinetic_energy": "F 100%", "motion": "stretches Pd–F"}, {"frequency_cm-1": 475, "symmetry": "B3g", "relative_intensity": null, "raman_active": true, "kinetic_energy": "F 100%", "motion": "stretches Pd–F"}, {"frequency_cm-1": 479, "symmetry": "B2g", "relative_intensity": null, "raman_active": true, "kinetic_energy": "F 100%", "motion": "stretches Pd–F"}, {"frequency_cm-1": 506, "symmetry": "B2u (∥ b)", "relative_intensity": 80, "raman_active": false, "kinetic_energy": "F 75%, Pd 25%", "motion": "stretches Pd–F"}, {"frequency_cm-1": 506, "symmetry": "B1u (∥ c)", "relative_intensity": 100, "raman_active": false, "kinetic_energy": "F 75%, Pd 25%", "motion": "stretches Pd–F"}, {"frequency_cm-1": 510, "symmetry": "Ag", "relative_intensity": null, "raman_active": true, "kinetic_energy": "F 100%", "motion": "stretches Pd–F"}, {"frequency_cm-1": 519, "symmetry": "B3u (∥ a)", "relative_intensity": 7, "raman_active": false, "kinetic_energy": "F 77%, Pd 23%", "motion": "stretches Pd–F"}, {"frequency_cm-1": 520, "symmetry": "Au", "relative_intensity": null, "raman_active": false, "kinetic_energy": "F 77%, Pd 23%", "motion": "stretches Pd–F"}]}, "structure": {"cell": {"a": 6.47, "b": 7.925, "c": 10.732}, "sites": [["Cs", "4e", 0, 0.25, 0.6105], ["Pd", "4a", 0, 0, 0], ["Pd", "4c", 0.25, 0.25, 0.25], ["F", "4e", 0, 0.25, 0.9174], ["F", "16j", 0.2542, 0.0736, 0.1204]], "relaxed_in": "r²SCAN", "starting_structure": "a measured one from the Crystallography Open Database"}, "ground_state": {"method": "r²SCAN", "program": "dft", "energy_above_hull_meV_per_atom": 0, "magnetic_order": "antiferromagnetic"}, "notes_on_the_results": {"notes": ["The Born charges, as means over directions and each element's atoms, are 1.39 for Cs, 2.08 for Pd and −1.11 for F. A line's dipole needn't follow from the mean Born charges, since their principal values run from 0.20 to 2.74 for Pd and from −2.03 to −0.47 for F.", "The remaining notes are on the crystal's structure and ground state.", "Without a U, the gap in r²SCAN of a compound with moments on an open d shell can be several times too narrow."]}, "run_times": {"this_property": ["r²SCAN finite-difference Γ-point phonons with their ground state (16 atoms, 75 k-points, spin-polarised): 8.2 min on 16 vCPUs (Intel Xeon).", "r²SCAN single point with Berry-phase polarisation, 17 runs (16 atoms, 6×6×6 k-mesh, spin-polarised): 21 s to 1.9 min each on 16 vCPUs, summing to 17 min.", "HSE06 single point (16 atoms, 32 k-points, spin-polarised): 74 s on 16 vCPUs (Intel Xeon).", "HSE06 DFPT permittivity and Born charges with their ground state (16 atoms, 32 k-points, 64-point k-mesh for the field's response in a reduced basis, 2×2×2 k-mesh for the exact exchange in that response, spin-polarised): 74 min on 32 vCPUs (AMD EPYC).", "Together these used 47 vCPU-hours."]}}